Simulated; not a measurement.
{"material": "amorphous Ca₀.₇Be₀.₃O₁ on GaN", "family": "amorphous insulators on GaN and silicon carbide", "design": {"channel": "GaN", "host": "Ca", "guest": "Be", "share": 0.3, "nitrogen": 0}, "what": "one periodic stack of amorphous Ca₀.₇Be₀.₃O₁ and GaN(0001), with two interfaces", "formula": "Be19Ca44Ga120H18N120O72", "method": "Quenched from the melt with the learned potential PET-MAD, and partly relaxed in r²SCAN with the channel's inner planes held. The barriers use this stack's line-up, HSE06 edges for the channel, and dielectric-dependent PBE0 edges for the vibrating glass. The channel is two mirrored halves, whose backs are capped with hydrogen and face each other across a gap.", "check_against_measurements": {"summary": "Barriers for holes were compared with 18 photoemission values from three groups, mostly of simple oxides on GaN. A change of insulator within one group's values was 0.63 eV off, against 1.03 eV for predicting no change, but among the metal oxides alone it was hardly better than predicting no change. Barriers for electrons failed the same check (1.6 eV off, no better than no change), and oxynitrides, the interface's own dipole and the other properties are unchecked.", "properties": {"barrier for holes": {"bar": "missed, with an error in a change of 0.63 eV, where 0.5 was allowed and predicting no change gives 1.03", "least_change_taken_as_resolved": "0.65 eV"}}, "failed": {"barrier for electrons": "an error in a change of 1.63 eV, against a bar of 0.50 and 1.60 for predicting no change"}}, "known_limit": "Against 12 measured cases on GaN and SiC, ten of this method's conduction edges were within about 0.8 eV, as often high as low. MgO's was about 3 eV too low, and that of an oxide of Al and Ti 1.5 eV too high. So a change in the barrier for electrons between insulators was no better than predicting none.", "caveats": ["By our own rule, a cell is partly crystallised if its cations' strongest Bragg peak is over half a perfect crystal's. Glassy ones have 0.15 to 0.4 of it, and some lie between.", "The hybrid's gaps of these glasses can miss those of real films by about 2 eV either way. Silica's is 9.9 eV against a measured 8.9 (Afanas'ev and Stesmans, 2000), and MgO's barriers on GaN are 2.3 eV for holes and 0.1 for electrons, against a measured 1.2 and 2.8 (Supardan and colleagues, 2019)."], "quench_ps": 13.8, "partly_crystallised": false, "strongest_bragg_peak_of_the_cations": 0.192, "barriers_ev": {"electrons": 1.039, "holes": 1.23}, "r2scan_gap_at_one_k_point_ev": 2.163, "largest_force_left_ev_angstrom": 0.337, "structure_from_learned_potential": {"lattice_angstrom": [[9.567, 5.524, 0.0], [-9.567, 5.524, 0.0], [0.0, 0.0, 51.023]], "sites_fractional": [["Ga", 0.0074, 0.4998, 0.5515], ["Ga", 0.1679, 0.8352, 0.5517], ["Ga", 0.0035, 0.0036, 0.5522], ["Ga", 0.1721, 0.3379, 0.5502], ["Ga", 0.3365, 0.6688, 0.5496], ["Ga", 0.3369, 0.1693, 0.5503], ["Ga", 0.5043, 0.5019, 0.5493], ["Ga", 0.667, 0.8361, 0.55], ["Ga", 0.5024, 0.0012, 0.549], ["Ga", 0.6676, 0.3314, 0.5502], ["Ga", 0.8371, 0.6686, 0.5431], ["Ga", 0.8405, 0.1752, 0.5499], ["N", 0.1688, 0.6686, 0.538], ["N", 0.3335, 0.0013, 0.5379], ["N", 0.1694, 0.1682, 0.5382], ["N", 0.3389, 0.5036, 0.5373], ["N", 0.5017, 0.8339, 0.5361], ["N", 0.5037, 0.3348, 0.5366], ["N", 0.6701, 0.6704, 0.5372], ["N", 0.8361, 0.0028, 0.5384], ["N", 0.6704, 0.1689, 0.5372], ["N", 0.8376, 0.4999, 0.5385], ["N", 0.0024, 0.8377, 0.5372], ["N", 0.0067, 0.3378, 0.5364], ["Ga", 0.1669, 0.6669, 0.4996], ["Ga", 0.3333, 0.0002, 0.4994], ["Ga", 0.1671, 0.1671, 0.4996], ["Ga", 0.3334, 0.5003, 0.4991], ["Ga", 0.4999, 0.8332, 0.4986], ["Ga", 0.5001, 0.3329, 0.4989], ["Ga", 0.6652, 0.6672, 0.4982], ["Ga", 0.8341, 0.0007, 0.4998], ["Ga", 0.6673, 0.1666, 0.499], ["Ga", 0.8341, 0.4977, 0.4987], ["Ga", 0.0028, 0.8365, 0.4986], ["Ga", 0.0011, 0.3339, 0.4989], ["N", 0.0, 0.5, 0.4865], ["N", 0.1667, 0.8333, 0.4865], ["N", 0.0, 0.0, 0.4865], ["N", 0.1667, 0.3333, 0.4865], ["N", 0.3333, 0.6667, 0.4865], ["N", 0.3333, 0.1667, 0.4865], ["N", 0.5, 0.5, 0.4865], ["N", 0.6667, 0.8333, 0.4865], ["N", 0.5, 0.0, 0.4865], ["N", 0.6667, 0.3333, 0.4865], ["N", 0.8333, 0.6667, 0.4865], ["N", 0.8333, 0.1667, 0.4865], ["Ga", 0.0, 0.5, 0.4481], ["Ga", 0.1667, 0.8333, 0.4481], ["Ga", 0.0, 0.0, 0.4481], ["Ga", 0.1667, 0.3333, 0.4481], ["Ga", 0.3333, 0.6667, 0.4481], ["Ga", 0.3333, 0.1667, 0.4481], ["Ga", 0.5, 0.5, 0.4481], ["Ga", 0.6667, 0.8333, 0.4481], ["Ga", 0.5, 0.0, 0.4481], ["Ga", 0.6667, 0.3333, 0.4481], ["Ga", 0.8333, 0.6667, 0.4481], ["Ga", 0.8333, 0.1667, 0.4481], ["N", 0.1667, 0.6667, 0.4355], ["N", 0.3333, 1.0, 0.4355], ["N", 0.1667, 0.1667, 0.4355], ["N", 0.3333, 0.5, 0.4355], ["N", 0.5, 0.8333, 0.4355], ["N", 0.5, 0.3333, 0.4355], ["N", 0.6667, 0.6667, 0.4355], ["N", 0.8333, 1.0, 0.4355], ["N", 0.6667, 0.1667, 0.4355], ["N", 0.8333, 0.5, 0.4355], ["N", 0.0, 0.8333, 0.4355], ["N", 1.0, 0.3333, 0.4355], ["Ga", 0.1667, 0.6667, 0.3972], ["Ga", 0.3333, 1.0, 0.3972], ["Ga", 0.1667, 0.1667, 0.3972], ["Ga", 0.3333, 0.5, 0.3972], ["Ga", 0.5, 0.8333, 0.3972], ["Ga", 0.5, 0.3333, 0.3972], ["Ga", 0.6667, 0.6667, 0.3972], ["Ga", 0.8333, 1.0, 0.3972], ["Ga", 0.6667, 0.1667, 0.3972], ["Ga", 0.8333, 0.5, 0.3972], ["Ga", 0.0, 0.8333, 0.3972], ["Ga", 1.0, 0.3333, 0.3972], ["N", 0.0, 0.5, 0.3846], ["N", 0.1667, 0.8333, 0.3846], ["N", 0.0, 0.0, 0.3846], ["N", 0.1667, 0.3333, 0.3846], ["N", 0.3333, 0.6667, 0.3846], ["N", 0.3333, 0.1667, 0.3846], ["N", 0.5, 0.5, 0.3846], ["N", 0.6667, 0.8333, 0.3846], ["N", 0.5, 0.0, 0.3846], ["N", 0.6667, 0.3333, 0.3846], ["N", 0.8333, 0.6667, 0.3846], ["N", 0.8333, 0.1667, 0.3846], ["Ga", 0.0, 0.5, 0.3463], ["Ga", 0.1667, 0.8333, 0.3463], ["Ga", 0.0, 0.0, 0.3463], ["Ga", 0.1667, 0.3333, 0.3463], ["Ga", 0.3333, 0.6667, 0.3463], ["Ga", 0.3333, 0.1667, 0.3463], ["Ga", 0.5, 0.5, 0.3463], ["Ga", 0.6667, 0.8333, 0.3463], ["Ga", 0.5, 0.0, 0.3463], ["Ga", 0.6667, 0.3333, 0.3463], ["Ga", 0.8333, 0.6667, 0.3463], ["Ga", 0.8333, 0.1667, 0.3463], ["N", 0.1667, 0.6667, 0.3337], ["N", 0.3333, 1.0, 0.3337], ["N", 0.1667, 0.1667, 0.3337], ["N", 0.3333, 0.5, 0.3337], ["N", 0.5, 0.8333, 0.3337], ["N", 0.5, 0.3333, 0.3337], ["N", 0.6667, 0.6667, 0.3337], ["N", 0.8333, 1.0, 0.3337], ["N", 0.6667, 0.1667, 0.3337], ["N", 0.8333, 0.5, 0.3337], ["N", 0.0, 0.8333, 0.3337], ["N", 1.0, 0.3333, 0.3337], ["H", 0.3333, 1.0, 0.3138], ["H", 0.1667, 0.1667, 0.3138], ["H", 0.3333, 0.5, 0.3138], ["H", 0.5, 0.8333, 0.3138], ["H", 0.6667, 0.6667, 0.3138], ["H", 0.6667, 0.1667, 0.3138], ["H", 0.8333, 0.5, 0.3138], ["H", 0.0, 0.8333, 0.3138], ["H", 1.0, 0.3333, 0.3138], ["Ga", 0.004, 0.4947, 0.0008], ["Ga", 0.1707, 0.8298, 0.9972], ["Ga", 0.9983, 0.9947, 0.9998], ["Ga", 0.1709, 0.3368, 0.9984], ["Ga", 0.3403, 0.6687, 0.001], ["Ga", 0.3342, 0.1642, 0.9981], ["Ga", 0.501, 0.4976, 0.0003], ["Ga", 0.6639, 0.829, 0.0004], ["Ga", 0.5014, 0.9948, 0.9996], ["Ga", 0.6649, 0.3293, 0.0009], ["Ga", 0.8345, 0.6663, 0.0016], ["Ga", 0.8363, 0.1611, 0.0002], ["N", 0.1694, 0.6638, 0.0119], ["N", 0.334, 0.9975, 0.0118], ["N", 0.1657, 0.1656, 0.0109], ["N", 0.3352, 0.499, 0.0133], ["N", 0.5023, 0.8318, 0.014], ["N", 0.4995, 0.3302, 0.0124], ["N", 0.6673, 0.6647, 0.0127], ["N", 0.833, 0.9943, 0.0133], ["N", 0.669, 0.1643, 0.0119], ["N", 0.8355, 0.4971, 0.0131], ["N", 0.0046, 0.8318, 0.012], ["N", 0.0022, 0.3288, 0.0124], ["Ga", 0.1673, 0.6671, 0.0505], ["Ga", 0.3332, 0.9996, 0.05], ["Ga", 0.1668, 0.167, 0.0499], ["Ga", 0.3332, 0.4997, 0.051], ["Ga", 0.5004, 0.8334, 0.0514], ["Ga", 0.4994, 0.3326, 0.0507], ["Ga", 0.6664, 0.6666, 0.051], ["Ga", 0.8334, 0.9991, 0.051], ["Ga", 0.6669, 0.1659, 0.0506], ["Ga", 0.8337, 0.4995, 0.0511], ["Ga", 0.0016, 0.8337, 0.0505], ["Ga", 0.0007, 0.3326, 0.0507], ["N", 0.0, 0.5, 0.0634], ["N", 0.1667, 0.8333, 0.0634], ["N", 0.0, 0.0, 0.0634], ["N", 0.1667, 0.3333, 0.0634], ["N", 0.3333, 0.6667, 0.0634], ["N", 0.3333, 0.1667, 0.0634], ["N", 0.5, 0.5, 0.0634], ["N", 0.6667, 0.8333, 0.0634], ["N", 0.5, 0.0, 0.0634], ["N", 0.6667, 0.3333, 0.0634], ["N", 0.8333, 0.6667, 0.0634], ["N", 0.8333, 0.1667, 0.0634], ["Ga", 0.0, 0.5, 0.1018], ["Ga", 0.1667, 0.8333, 0.1018], ["Ga", 0.0, 0.0, 0.1018], ["Ga", 0.1667, 0.3333, 0.1018], ["Ga", 0.3333, 0.6667, 0.1018], ["Ga", 0.3333, 0.1667, 0.1018], ["Ga", 0.5, 0.5, 0.1018], ["Ga", 0.6667, 0.8333, 0.1018], ["Ga", 0.5, 0.0, 0.1018], ["Ga", 0.6667, 0.3333, 0.1018], ["Ga", 0.8333, 0.6667, 0.1018], ["Ga", 0.8333, 0.1667, 0.1018], ["N", 0.1667, 0.6667, 0.1143], ["N", 0.3333, 1.0, 0.1143], ["N", 0.1667, 0.1667, 0.1143], ["N", 0.3333, 0.5, 0.1143], ["N", 0.5, 0.8333, 0.1143], ["N", 0.5, 0.3333, 0.1143], ["N", 0.6667, 0.6667, 0.1143], ["N", 0.8333, 1.0, 0.1143], ["N", 0.6667, 0.1667, 0.1143], ["N", 0.8333, 0.5, 0.1143], ["N", 0.0, 0.8333, 0.1143], ["N", 1.0, 0.3333, 0.1143], ["Ga", 0.1667, 0.6667, 0.1527], ["Ga", 0.3333, 1.0, 0.1527], ["Ga", 0.1667, 0.1667, 0.1527], ["Ga", 0.3333, 0.5, 0.1527], ["Ga", 0.5, 0.8333, 0.1527], ["Ga", 0.5, 0.3333, 0.1527], ["Ga", 0.6667, 0.6667, 0.1527], ["Ga", 0.8333, 1.0, 0.1527], ["Ga", 0.6667, 0.1667, 0.1527], ["Ga", 0.8333, 0.5, 0.1527], ["Ga", 0.0, 0.8333, 0.1527], ["Ga", 1.0, 0.3333, 0.1527], ["N", 0.0, 0.5, 0.1653], ["N", 0.1667, 0.8333, 0.1653], ["N", 0.0, 0.0, 0.1653], ["N", 0.1667, 0.3333, 0.1653], ["N", 0.3333, 0.6667, 0.1653], ["N", 0.3333, 0.1667, 0.1653], ["N", 0.5, 0.5, 0.1653], ["N", 0.6667, 0.8333, 0.1653], ["N", 0.5, 0.0, 0.1653], ["N", 0.6667, 0.3333, 0.1653], ["N", 0.8333, 0.6667, 0.1653], ["N", 0.8333, 0.1667, 0.1653], ["Ga", 0.0, 0.5, 0.2036], ["Ga", 0.1667, 0.8333, 0.2036], ["Ga", 0.0, 0.0, 0.2036], ["Ga", 0.1667, 0.3333, 0.2036], ["Ga", 0.3333, 0.6667, 0.2036], ["Ga", 0.3333, 0.1667, 0.2036], ["Ga", 0.5, 0.5, 0.2036], ["Ga", 0.6667, 0.8333, 0.2036], ["Ga", 0.5, 0.0, 0.2036], ["Ga", 0.6667, 0.3333, 0.2036], ["Ga", 0.8333, 0.6667, 0.2036], ["Ga", 0.8333, 0.1667, 0.2036], ["N", 0.1667, 0.6667, 0.2162], ["N", 0.3333, 1.0, 0.2162], ["N", 0.1667, 0.1667, 0.2162], ["N", 0.3333, 0.5, 0.2162], ["N", 0.5, 0.8333, 0.2162], ["N", 0.5, 0.3333, 0.2162], ["N", 0.6667, 0.6667, 0.2162], ["N", 0.8333, 1.0, 0.2162], ["N", 0.6667, 0.1667, 0.2162], ["N", 0.8333, 0.5, 0.2162], ["N", 0.0, 0.8333, 0.2162], ["N", 1.0, 0.3333, 0.2162], ["H", 0.3333, 1.0, 0.2361], ["H", 0.1667, 0.1667, 0.2361], ["H", 0.3333, 0.5, 0.2361], ["H", 0.5, 0.8333, 0.2361], ["H", 0.6667, 0.6667, 0.2361], ["H", 0.6667, 0.1667, 0.2361], ["H", 0.8333, 0.5, 0.2361], ["H", 0.0, 0.8333, 0.2361], ["H", 1.0, 0.3333, 0.2361], ["O", 0.0364, 0.634, 0.9074], ["O", 0.0139, 0.3127, 0.6278], ["O", 0.6751, 0.0396, 0.76], ["O", 0.042, 0.1348, 0.6875], ["Ca", 0.8528, 0.743, 0.8124], ["O", 0.4493, 0.1095, 0.6801], ["Ca", 0.8205, 0.0104, 0.6046], ["O", 0.9709, 0.4801, 0.9643], ["O", 0.9735, 0.6198, 0.8112], ["Ca", 0.8207, 0.2794, 0.7589], ["Be", 0.6596, 0.9126, 0.8731], ["Ca", 0.4627, 0.994, 0.8467], ["O", 0.4655, 0.3044, 0.7935], ["O", 0.4038, 0.6331, 0.6523], ["Be", 0.0013, 0.6221, 0.8415], ["Ca", 0.1725, 0.6732, 0.6082], ["Ca", 0.4811, 0.2759, 0.751], ["Ca", 0.3523, 0.0056, 0.9396], ["Ca", 0.154, 0.1574, 0.9424], ["O", 0.0151, 0.4809, 0.5873], ["O", 0.8302, 0.632, 0.9657], ["O", 0.5015, 0.8465, 0.9213], ["Be", 0.4486, 0.7219, 0.9006], ["Ca", 0.3882, 0.5284, 0.6108], ["O", 0.2043, 0.1777, 0.8162], ["Be", 0.5572, 0.069, 0.6616], ["O", 0.6699, 0.293, 0.7303], ["Be", 0.3531, 0.5161, 0.9609], ["O", 0.9461, 0.1695, 0.8187], ["O", 0.4361, 0.8581, 0.8126], ["Ca", 0.1756, 0.6251, 0.9403], ["O", 0.6964, 0.3626, 0.9645], ["Be", 0.3512, 0.1991, 0.8136], ["Ca", 0.5327, 0.5282, 0.7911], ["O", 0.6982, 0.5076, 0.6807], ["O", 0.9313, 0.8455, 0.8518], ["O", 0.2879, 0.4708, 0.7029], ["Ca", 0.639, 0.8186, 0.7467], ["O", 0.5208, 0.4855, 0.5849], ["O", 0.1695, 0.813, 0.9614], ["O", 0.1758, 0.3548, 0.5862], ["Be", 0.8213, 0.9827, 0.9613], ["Ca", 0.74, 0.0223, 0.8023], ["O", 0.6993, 0.8012, 0.7921], ["O", 0.2101, 0.7495, 0.6961], ["Ca", 0.7853, 0.2562, 0.941], ["O", 0.7205, 0.0354, 0.8931], ["O", 0.6696, 0.2028, 0.6431], ["O", 0.4172, 0.7638, 0.7428], ["O", 0.5028, 0.9743, 0.5843], ["Be", 0.9538, 0.2917, 0.8338], ["Ca", 0.3219, 0.5289, 0.7492], ["Be", 0.8247, 0.36, 0.8705], ["Ca", 0.4685, 0.0973, 0.6141], ["O", 0.6698, 0.8541, 0.9639], ["Ca", 0.1472, 0.3255, 0.7969], ["O", 0.2043, 0.3818, 0.9625], ["Ca", 0.5391, 0.0599, 0.7178], ["Ca", 0.1653, 0.8519, 0.7272], ["O", 0.3692, 0.2032, 0.5864], ["O", 0.0775, 0.3589, 0.7563], ["O", 0.3005, 0.6018, 0.9028], ["O", 0.1491, 0.9839, 0.9139], ["Ca", 0.0418, 0.0806, 0.8447], ["Ca", 0.1794, 0.4355, 0.6602], ["Be", 0.5123, 0.3441, 0.5876], ["Be", 0.0301, 0.3375, 0.5967], ["Be", 0.6515, 0.2333, 0.8945], ["O", 0.6515, 0.5776, 0.8303], ["O", 0.6521, 0.0382, 0.6827], ["Be", 0.594, 0.997, 0.9115], ["O", 0.1385, 0.8203, 0.5865], ["O", 0.8712, 0.2101, 0.5851], ["O", 0.3219, 0.3504, 0.6451], ["O", 0.2026, 0.0282, 0.6388], ["O", 0.7943, 0.3371, 0.7999], ["Be", 0.5158, 0.8377, 0.9535], ["O", 0.7946, 0.6252, 0.9071], ["O", 0.4845, 0.5054, 0.9643], ["O", 0.9602, 0.9731, 0.9631], ["O", 0.6661, 0.2187, 0.8646], ["O", 0.4993, 0.9648, 0.9647], ["Be", 0.8766, 0.5464, 0.8999], ["Ca", 0.9853, 0.8, 0.9389], ["Ca", 0.2204, 0.661, 0.8118], ["O", 0.6377, 0.8299, 0.5859], ["O", 0.4638, 0.9361, 0.6425], ["O", 0.362, 0.6904, 0.5861], ["Ca", 0.8173, 0.3481, 0.6134], ["Ca", 0.64, 0.5007, 0.9397], ["Ca", 0.5982, 0.848, 0.6563], ["O", 0.562, 0.7551, 0.8763], ["Ca", 0.8823, 0.8987, 0.6859], ["O", 0.3466, 0.5547, 0.7985], ["O", 0.3277, 0.161, 0.9625], ["Ca", 0.1211, 0.5347, 0.8776], ["O", 0.0478, 0.4407, 0.8228], ["O", 0.003, 0.0042, 0.5881], ["Ca", 0.3833, 0.7042, 0.699], ["O", 0.8489, 0.1337, 0.9644], ["Ca", 0.2663, 0.887, 0.6607], ["O", 0.9111, 0.2773, 0.8634], ["O", 0.0624, 0.7029, 0.6423], ["Ca", 0.0836, 0.8277, 0.8809], ["Ca", 0.9814, 0.6099, 0.6813], ["Ca", 0.6283, 0.3419, 0.8264], ["O", 0.8863, 0.518, 0.8613], ["Ca", 0.8717, 0.1675, 0.662], ["O", 0.5658, 0.1217, 0.9146], ["Be", 0.8442, 0.5, 0.9666], ["O", 0.6396, 0.7494, 0.7005], ["O", 0.6836, 0.9902, 0.8466], ["O", 0.9524, 0.381, 0.6844], ["Ca", 0.495, 0.5175, 0.6749], ["Ca", 0.261, 0.1697, 0.6721], ["O", 0.9493, 0.7674, 0.711], ["O", 0.6413, 0.3235, 0.5865], ["Ca", 0.0646, 0.3095, 0.7135], ["O", 0.3739, 0.6702, 0.9645], ["Be", 0.5004, 0.8356, 0.5884], ["Be", 0.7573, 0.1318, 0.8661], ["Ca", 0.726, 0.6723, 0.87], ["Ca", 0.1895, 0.189, 0.6115], ["O", 0.5321, 0.5189, 0.7477], ["Be", 0.9289, 0.461, 0.809], ["O", 0.3584, 0.0331, 0.7449], ["O", 0.8245, 0.9375, 0.6449], ["Ca", 0.6982, 0.312, 0.6844], ["O", 0.4191, 0.1438, 0.8329], ["O", 0.7886, 0.3721, 0.9025], ["Ca", 0.5331, 0.7311, 0.8264], ["Ca", 0.4464, 0.9349, 0.7717], ["Ca", 0.7204, 0.6005, 0.7189], ["Ca", 0.0204, 0.8553, 0.6186], ["O", 0.1556, 0.7162, 0.8514]]}, "structure_after_r2scan": {"lattice_angstrom": [[9.567, 5.524, 0.0], [-9.567, 5.524, 0.0], [0.0, 0.0, 51.023]], "sites_fractional": [["Ga", 0.0063, 0.5017, 0.5516], ["Ga", 0.1693, 0.836, 0.5526], ["Ga", 0.9998, 0.0038, 0.5525], ["Ga", 0.1683, 0.3373, 0.5512], ["Ga", 0.3339, 0.6682, 0.5495], ["Ga", 0.3346, 0.1683, 0.5511], ["Ga", 0.5018, 0.502, 0.5498], ["Ga", 0.6671, 0.834, 0.5495], ["Ga", 0.5049, 0.0003, 0.549], ["Ga", 0.6657, 0.3321, 0.5503], ["Ga", 0.8361, 0.6682, 0.543], ["Ga", 0.8388, 0.1776, 0.5502], ["N", 0.1678, 0.6701, 0.5379], ["N", 0.3354, 0.0021, 0.5385], ["N", 0.1677, 0.1681, 0.5388], ["N", 0.3357, 0.502, 0.5376], ["N", 0.5009, 0.8323, 0.5359], ["N", 0.5008, 0.3343, 0.5369], ["N", 0.6685, 0.6681, 0.537], ["N", 0.8342, 0.004, 0.5384], ["N", 0.6692, 0.1701, 0.5371], ["N", 0.8359, 0.4995, 0.5383], ["N", 0.0026, 0.8382, 0.538], ["N", 0.0058, 0.339, 0.5365], ["Ga", 0.1668, 0.6672, 0.4997], ["Ga", 0.3336, 0.0005, 0.4998], ["Ga", 0.167, 0.1674, 0.5], ["Ga", 0.3328, 0.4999, 0.4994], ["Ga", 0.4997, 0.833, 0.4986], ["Ga", 0.4996, 0.3328, 0.4992], ["Ga", 0.6648, 0.6668, 0.4982], ["Ga", 0.8339, 0.0012, 0.4998], ["Ga", 0.6672, 0.1668, 0.4991], ["Ga", 0.8339, 0.4975, 0.4988], ["Ga", 0.0031, 0.8368, 0.499], ["Ga", 0.0012, 0.3341, 0.4991], ["N", 0.0, 0.5, 0.4865], ["N", 0.1667, 0.8333, 0.4865], ["N", 0.0, 0.0, 0.4865], ["N", 0.1667, 0.3333, 0.4865], ["N", 0.3333, 0.6667, 0.4865], ["N", 0.3333, 0.1667, 0.4865], ["N", 0.5, 0.5, 0.4865], ["N", 0.6667, 0.8333, 0.4865], ["N", 0.5, 0.0, 0.4865], ["N", 0.6667, 0.3333, 0.4865], ["N", 0.8333, 0.6667, 0.4865], ["N", 0.8333, 0.1667, 0.4865], ["Ga", 0.0, 0.5, 0.4481], ["Ga", 0.1667, 0.8333, 0.4481], ["Ga", 0.0, 0.0, 0.4481], ["Ga", 0.1667, 0.3333, 0.4481], ["Ga", 0.3333, 0.6667, 0.4481], ["Ga", 0.3333, 0.1667, 0.4481], ["Ga", 0.5, 0.5, 0.4481], ["Ga", 0.6667, 0.8333, 0.4481], ["Ga", 0.5, 0.0, 0.4481], ["Ga", 0.6667, 0.3333, 0.4481], ["Ga", 0.8333, 0.6667, 0.4481], ["Ga", 0.8333, 0.1667, 0.4481], ["N", 0.1667, 0.6667, 0.4355], ["N", 0.3333, 1.0, 0.4355], ["N", 0.1667, 0.1667, 0.4355], ["N", 0.3333, 0.5, 0.4355], ["N", 0.5, 0.8333, 0.4355], ["N", 0.5, 0.3333, 0.4355], ["N", 0.6667, 0.6667, 0.4355], ["N", 0.8333, 1.0, 0.4355], ["N", 0.6667, 0.1667, 0.4355], ["N", 0.8333, 0.5, 0.4355], ["N", 0.0, 0.8333, 0.4355], ["N", 1.0, 0.3333, 0.4355], ["Ga", 0.1667, 0.6667, 0.3972], ["Ga", 0.3333, 1.0, 0.3972], ["Ga", 0.1667, 0.1667, 0.3972], ["Ga", 0.3333, 0.5, 0.3972], ["Ga", 0.5, 0.8333, 0.3972], ["Ga", 0.5, 0.3333, 0.3972], ["Ga", 0.6667, 0.6667, 0.3972], ["Ga", 0.8333, 1.0, 0.3972], ["Ga", 0.6667, 0.1667, 0.3972], ["Ga", 0.8333, 0.5, 0.3972], ["Ga", 0.0, 0.8333, 0.3972], ["Ga", 1.0, 0.3333, 0.3972], ["N", 0.0, 0.5, 0.3846], ["N", 0.1667, 0.8333, 0.3846], ["N", 0.0, 0.0, 0.3846], ["N", 0.1667, 0.3333, 0.3846], ["N", 0.3333, 0.6667, 0.3846], ["N", 0.3333, 0.1667, 0.3846], ["N", 0.5, 0.5, 0.3846], ["N", 0.6667, 0.8333, 0.3846], ["N", 0.5, 0.0, 0.3846], ["N", 0.6667, 0.3333, 0.3846], ["N", 0.8333, 0.6667, 0.3846], ["N", 0.8333, 0.1667, 0.3846], ["Ga", 0.0, 0.5, 0.3463], ["Ga", 0.1667, 0.8333, 0.3463], ["Ga", 0.0, 0.0, 0.3463], ["Ga", 0.1667, 0.3333, 0.3463], ["Ga", 0.3333, 0.6667, 0.3463], ["Ga", 0.3333, 0.1667, 0.3463], ["Ga", 0.5, 0.5, 0.3463], ["Ga", 0.6667, 0.8333, 0.3463], ["Ga", 0.5, 0.0, 0.3463], ["Ga", 0.6667, 0.3333, 0.3463], ["Ga", 0.8333, 0.6667, 0.3463], ["Ga", 0.8333, 0.1667, 0.3463], ["N", 0.1667, 0.6667, 0.3337], ["N", 0.3333, 1.0, 0.3337], ["N", 0.1667, 0.1667, 0.3337], ["N", 0.3333, 0.5, 0.3337], ["N", 0.5, 0.8333, 0.3337], ["N", 0.5, 0.3333, 0.3337], ["N", 0.6667, 0.6667, 0.3337], ["N", 0.8333, 1.0, 0.3337], ["N", 0.6667, 0.1667, 0.3337], ["N", 0.8333, 0.5, 0.3337], ["N", 0.0, 0.8333, 0.3337], ["N", 1.0, 0.3333, 0.3337], ["H", 0.3333, 1.0, 0.3138], ["H", 0.1667, 0.1667, 0.3138], ["H", 0.3333, 0.5, 0.3138], ["H", 0.5, 0.8333, 0.3138], ["H", 0.6667, 0.6667, 0.3138], ["H", 0.6667, 0.1667, 0.3138], ["H", 0.8333, 0.5, 0.3138], ["H", 0.0, 0.8333, 0.3138], ["H", 1.0, 0.3333, 0.3138], ["Ga", 0.0008, 0.4958, 0.0009], ["Ga", 0.1665, 0.8284, 0.9976], ["Ga", 0.9945, 0.9948, 0.0001], ["Ga", 0.1689, 0.338, 0.9985], ["Ga", 0.3365, 0.6689, 0.0009], ["Ga", 0.3304, 0.1647, 0.9981], ["Ga", 0.4991, 0.4983, 1.0], ["Ga", 0.6607, 0.8293, 0.9999], ["Ga", 0.4998, 0.9968, 0.999], ["Ga", 0.6635, 0.3312, 0.0014], ["Ga", 0.8313, 0.6634, 0.0014], ["Ga", 0.8358, 0.1642, 0.9999], ["N", 0.1672, 0.6643, 0.0122], ["N", 0.3322, 0.9977, 0.0114], ["N", 0.1626, 0.1659, 0.0111], ["N", 0.3341, 0.5006, 0.0132], ["N", 0.4996, 0.8333, 0.0134], ["N", 0.4968, 0.3308, 0.0123], ["N", 0.6655, 0.6656, 0.0124], ["N", 0.8294, 0.9951, 0.0132], ["N", 0.6673, 0.1651, 0.0118], ["N", 0.8329, 0.4972, 0.0138], ["N", 0.0009, 0.8311, 0.0118], ["N", 0.0009, 0.3301, 0.0125], ["Ga", 0.167, 0.667, 0.0506], ["Ga", 0.3331, 0.9996, 0.0498], ["Ga", 0.1663, 0.1671, 0.05], ["Ga", 0.3332, 0.4999, 0.0509], ["Ga", 0.5001, 0.8337, 0.0511], ["Ga", 0.499, 0.3328, 0.0507], ["Ga", 0.6663, 0.6668, 0.0508], ["Ga", 0.8328, 0.9992, 0.0509], ["Ga", 0.6666, 0.1659, 0.0505], ["Ga", 0.8335, 0.4996, 0.0514], ["Ga", 0.001, 0.8334, 0.0504], ["Ga", 0.0005, 0.3327, 0.0507], ["N", 0.0, 0.5, 0.0634], ["N", 0.1667, 0.8333, 0.0634], ["N", 0.0, 0.0, 0.0634], ["N", 0.1667, 0.3333, 0.0634], ["N", 0.3333, 0.6667, 0.0634], ["N", 0.3333, 0.1667, 0.0634], ["N", 0.5, 0.5, 0.0634], ["N", 0.6667, 0.8333, 0.0634], ["N", 0.5, 0.0, 0.0634], ["N", 0.6667, 0.3333, 0.0634], ["N", 0.8333, 0.6667, 0.0634], ["N", 0.8333, 0.1667, 0.0634], ["Ga", 0.0, 0.5, 0.1018], ["Ga", 0.1667, 0.8333, 0.1018], ["Ga", 0.0, 0.0, 0.1018], ["Ga", 0.1667, 0.3333, 0.1018], ["Ga", 0.3333, 0.6667, 0.1018], ["Ga", 0.3333, 0.1667, 0.1018], ["Ga", 0.5, 0.5, 0.1018], ["Ga", 0.6667, 0.8333, 0.1018], ["Ga", 0.5, 0.0, 0.1018], ["Ga", 0.6667, 0.3333, 0.1018], ["Ga", 0.8333, 0.6667, 0.1018], ["Ga", 0.8333, 0.1667, 0.1018], ["N", 0.1667, 0.6667, 0.1143], ["N", 0.3333, 1.0, 0.1143], ["N", 0.1667, 0.1667, 0.1143], ["N", 0.3333, 0.5, 0.1143], ["N", 0.5, 0.8333, 0.1143], ["N", 0.5, 0.3333, 0.1143], ["N", 0.6667, 0.6667, 0.1143], ["N", 0.8333, 1.0, 0.1143], ["N", 0.6667, 0.1667, 0.1143], ["N", 0.8333, 0.5, 0.1143], ["N", 0.0, 0.8333, 0.1143], ["N", 1.0, 0.3333, 0.1143], ["Ga", 0.1667, 0.6667, 0.1527], ["Ga", 0.3333, 1.0, 0.1527], ["Ga", 0.1667, 0.1667, 0.1527], ["Ga", 0.3333, 0.5, 0.1527], ["Ga", 0.5, 0.8333, 0.1527], ["Ga", 0.5, 0.3333, 0.1527], ["Ga", 0.6667, 0.6667, 0.1527], ["Ga", 0.8333, 1.0, 0.1527], ["Ga", 0.6667, 0.1667, 0.1527], ["Ga", 0.8333, 0.5, 0.1527], ["Ga", 0.0, 0.8333, 0.1527], ["Ga", 1.0, 0.3333, 0.1527], ["N", 0.0, 0.5, 0.1653], ["N", 0.1667, 0.8333, 0.1653], ["N", 0.0, 0.0, 0.1653], ["N", 0.1667, 0.3333, 0.1653], ["N", 0.3333, 0.6667, 0.1653], ["N", 0.3333, 0.1667, 0.1653], ["N", 0.5, 0.5, 0.1653], ["N", 0.6667, 0.8333, 0.1653], ["N", 0.5, 0.0, 0.1653], ["N", 0.6667, 0.3333, 0.1653], ["N", 0.8333, 0.6667, 0.1653], ["N", 0.8333, 0.1667, 0.1653], ["Ga", 0.0, 0.5, 0.2036], ["Ga", 0.1667, 0.8333, 0.2036], ["Ga", 0.0, 0.0, 0.2036], ["Ga", 0.1667, 0.3333, 0.2036], ["Ga", 0.3333, 0.6667, 0.2036], ["Ga", 0.3333, 0.1667, 0.2036], ["Ga", 0.5, 0.5, 0.2036], ["Ga", 0.6667, 0.8333, 0.2036], ["Ga", 0.5, 0.0, 0.2036], ["Ga", 0.6667, 0.3333, 0.2036], ["Ga", 0.8333, 0.6667, 0.2036], ["Ga", 0.8333, 0.1667, 0.2036], ["N", 0.1667, 0.6667, 0.2162], ["N", 0.3333, 1.0, 0.2162], ["N", 0.1667, 0.1667, 0.2162], ["N", 0.3333, 0.5, 0.2162], ["N", 0.5, 0.8333, 0.2162], ["N", 0.5, 0.3333, 0.2162], ["N", 0.6667, 0.6667, 0.2162], ["N", 0.8333, 1.0, 0.2162], ["N", 0.6667, 0.1667, 0.2162], ["N", 0.8333, 0.5, 0.2162], ["N", 0.0, 0.8333, 0.2162], ["N", 1.0, 0.3333, 0.2162], ["H", 0.3333, 1.0, 0.2361], ["H", 0.1667, 0.1667, 0.2361], ["H", 0.3333, 0.5, 0.2361], ["H", 0.5, 0.8333, 0.2361], ["H", 0.6667, 0.6667, 0.2361], ["H", 0.6667, 0.1667, 0.2361], ["H", 0.8333, 0.5, 0.2361], ["H", 0.0, 0.8333, 0.2361], ["H", 1.0, 0.3333, 0.2361], ["O", 0.0051, 0.6247, 0.9083], ["O", 0.9947, 0.3302, 0.6282], ["O", 0.6464, 0.0551, 0.7632], ["O", 0.0316, 0.1817, 0.6849], ["Ca", 0.8018, 0.723, 0.8077], ["O", 0.4193, 0.1277, 0.6794], ["Ca", 0.8026, 0.0135, 0.6047], ["O", 0.9704, 0.4838, 0.9652], ["O", 0.9246, 0.5948, 0.8127], ["Ca", 0.7797, 0.2911, 0.7605], ["Be", 0.6241, 0.9153, 0.8704], ["Ca", 0.4087, 0.9934, 0.8463], ["O", 0.4841, 0.2839, 0.7939], ["O", 0.3617, 0.6367, 0.6504], ["Be", 0.9552, 0.6546, 0.8428], ["Ca", 0.179, 0.6767, 0.6116], ["Ca", 0.4474, 0.2851, 0.7501], ["Ca", 0.3256, 0.9967, 0.94], ["Ca", 0.1417, 0.1597, 0.9427], ["O", 0.0137, 0.4918, 0.5873], ["O", 0.8207, 0.6231, 0.9656], ["O", 0.4736, 0.8365, 0.9205], ["Be", 0.4211, 0.7173, 0.8981], ["Ca", 0.3728, 0.5242, 0.6118], ["O", 0.2186, 0.2194, 0.7985], ["Be", 0.5289, 0.0883, 0.6624], ["O", 0.6297, 0.292, 0.7308], ["Be", 0.3493, 0.5182, 0.9612], ["O", 0.9574, 0.1702, 0.8266], ["O", 0.3843, 0.8618, 0.8128], ["Ca", 0.1599, 0.6178, 0.9391], ["O", 0.6887, 0.3574, 0.9649], ["Be", 0.3393, 0.1973, 0.8075], ["Ca", 0.4601, 0.4812, 0.7948], ["O", 0.6639, 0.5246, 0.6827], ["O", 0.9172, 0.8007, 0.8461], ["O", 0.2558, 0.4818, 0.7049], ["Ca", 0.6067, 0.8414, 0.7508], ["O", 0.509, 0.4821, 0.5854], ["O", 0.1584, 0.8078, 0.9618], ["O", 0.1625, 0.3509, 0.5872], ["Be", 0.8138, 0.9848, 0.9615], ["Ca", 0.7451, 0.0624, 0.805], ["O", 0.6846, 0.8328, 0.7937], ["O", 0.1796, 0.772, 0.6966], ["Ca", 0.7076, 0.1981, 0.9428], ["O", 0.6799, 0.0321, 0.8915], ["O", 0.6522, 0.2239, 0.6435], ["O", 0.384, 0.7841, 0.7448], ["O", 0.5247, 0.9762, 0.5841], ["Be", 0.9456, 0.2871, 0.8405], ["Ca", 0.2993, 0.5487, 0.7512], ["Be", 0.7828, 0.362, 0.8729], ["Ca", 0.488, 0.1065, 0.6113], ["O", 0.6618, 0.856, 0.9633], ["Ca", 0.1068, 0.3397, 0.7965], ["O", 0.202, 0.3827, 0.9627], ["Ca", 0.4981, 0.0642, 0.7181], ["Ca", 0.1294, 0.8649, 0.7284], ["O", 0.3624, 0.1995, 0.5877], ["O", 0.0307, 0.3765, 0.7578], ["O", 0.2724, 0.5991, 0.8998], ["O", 0.1343, 0.9826, 0.9155], ["Ca", 0.0906, 0.0697, 0.8309], ["Ca", 0.1486, 0.4262, 0.6615], ["Be", 0.5049, 0.3433, 0.588], ["Be", 0.0171, 0.3436, 0.5972], ["Be", 0.6023, 0.2298, 0.8948], ["O", 0.6137, 0.5665, 0.8284], ["O", 0.6206, 0.0598, 0.684], ["Be", 0.5504, 0.9832, 0.9088], ["O", 0.1531, 0.8312, 0.5878], ["O", 0.8637, 0.2166, 0.5852], ["O", 0.304, 0.3539, 0.6448], ["O", 0.1163, 0.0118, 0.647], ["O", 0.7857, 0.3081, 0.8059], ["Be", 0.5055, 0.8369, 0.9527], ["O", 0.7795, 0.6442, 0.9063], ["O", 0.4816, 0.5078, 0.964], ["O", 0.9516, 0.9739, 0.9637], ["O", 0.6199, 0.223, 0.8647], ["O", 0.5053, 0.9797, 0.9631], ["Be", 0.8461, 0.5499, 0.8992], ["Ca", 0.9705, 0.7984, 0.9405], ["Ca", 0.1781, 0.6652, 0.8131], ["O", 0.6382, 0.8175, 0.5853], ["O", 0.4374, 0.954, 0.6434], ["O", 0.3597, 0.6918, 0.5858], ["Ca", 0.8181, 0.3764, 0.6155], ["Ca", 0.6337, 0.4986, 0.9386], ["Ca", 0.5678, 0.8615, 0.6607], ["O", 0.5336, 0.7572, 0.8734], ["Ca", 0.9227, 0.9509, 0.6767], ["O", 0.311, 0.5628, 0.7981], ["O", 0.3154, 0.1591, 0.9627], ["Ca", 0.0848, 0.5367, 0.8755], ["O", 0.0339, 0.4411, 0.8293], ["O", 0.9901, 0.0019, 0.5884], ["Ca", 0.3418, 0.7109, 0.7011], ["O", 0.8406, 0.1358, 0.964], ["Ca", 0.2367, 0.9022, 0.661], ["O", 0.8651, 0.2786, 0.8661], ["O", 0.0387, 0.6993, 0.641], ["Ca", 0.0519, 0.8231, 0.8837], ["Ca", 0.9534, 0.6253, 0.6815], ["Ca", 0.6331, 0.3608, 0.8274], ["O", 0.8438, 0.5205, 0.8637], ["Ca", 0.8346, 0.1856, 0.6627], ["O", 0.5154, 0.1029, 0.9121], ["Be", 0.8384, 0.4919, 0.965], ["O", 0.5716, 0.7448, 0.7006], ["O", 0.64, 0.9996, 0.8451], ["O", 0.9186, 0.401, 0.6855], ["Ca", 0.4629, 0.5346, 0.6759], ["Ca", 0.247, 0.1912, 0.6745], ["O", 0.9226, 0.7973, 0.7094], ["O", 0.638, 0.3282, 0.5864], ["Ca", 0.0303, 0.3323, 0.715], ["O", 0.3663, 0.6719, 0.9641], ["Be", 0.5042, 0.8286, 0.5873], ["Be", 0.7141, 0.1348, 0.8658], ["Ca", 0.699, 0.6688, 0.868], ["Ca", 0.1736, 0.1844, 0.6131], ["O", 0.5009, 0.5264, 0.752], ["Be", 0.9095, 0.4457, 0.8149], ["O", 0.3205, 0.0457, 0.7449], ["O", 0.7858, 0.9648, 0.6464], ["Ca", 0.6666, 0.3292, 0.6861], ["O", 0.3154, 0.1121, 0.8328], ["O", 0.7329, 0.3692, 0.9045], ["Ca", 0.5023, 0.7502, 0.8227], ["Ca", 0.4173, 0.9623, 0.7738], ["Ca", 0.6902, 0.6429, 0.7178], ["Ca", 0.0041, 0.8431, 0.6156], ["O", 0.1192, 0.7256, 0.8519]]}, "definitions": "The barrier for holes is the channel's valence edge less the insulator's, and that for electrons is the insulator's conduction edge less the channel's. By our own rule, the glass's valence edge passes over one filled level for every 20 anions, which in oxides usually puts it 0.2 to 0.7 eV under the highest, and with nitrogen can put it further. Its conduction edge passes over up to as many empty levels that are spread over fewer than ten atoms.", "run_times": ["r²SCAN and HSE06 on the channel's crystal (4 atoms): 11 s on 16 vCPUs (Intel Xeon).", "melt, quench and vibrations of the glass with PET-MAD, 6 runs (120 atoms): 2,843 to 2,996 s each on 4 vCPUs (AMD EPYC).", "r²SCAN relaxation of the glass in the DFT code, 6 runs (120 atoms): 212 to 1,113 s each on 16 vCPUs (AMD EPYC, Intel Xeon).", "levels of the glass in the DFT code, once with HSE06 and twice with dielectric-dependent PBE0, 6 runs (120 atoms): 263 to 553 s each on 16 vCPUs (AMD EPYC, Intel Xeon).", "melt and quench of the insulator on the channel with PET-MAD, 10 runs (303 atoms): 1,235 to 3,299 s each on 16 vCPUs (AMD EPYC).", "r²SCAN relaxation of the stack in the DFT code, 10 runs (393 atoms): 587 to 1,064 s each on 16 vCPUs (AMD EPYC, Intel Xeon)."]}